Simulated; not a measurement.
{"series": "CH3C(CH)CHC(CH3)CH2O*, on the clean faces of conductors", "what_changes": "the face", "about": "These values are gathered from the members' own records, and the series may have further members that aren't given here. A pair of members is compared in the methods that have both. The methods disagree on it if two put it in opposite orders, each by more than any stated margin, and it's otherwise too close to tell if one is within that margin. Signs are counted likewise. A percentage is null where the mean size is within the margin. Agreement between methods doesn't show that they're right.", "quantities": [{"quantity": "the energy of 7 CH4(g) + H2O(g) → CH3C(CH)CHC(CH3)CH2O* + 10 H2(g), in eV", "methods_and_checks": ["Plane-wave PAW DFT. rev-vdW-DF2 made the structures and vibrations, from starts that learned potentials proposed, and r²SCAN+rVV10, optB88-vdW and RPBE are single points on those structures. optB88-vdW is close kin to rev-vdW-DF2, so their agreement shows little, and RPBE has no dispersion, so it binds large fragments too weakly. A star marks what is adsorbed. Each fragment is alone in its cell on a clean face, where a film that grows is crowded and rough. Energies are electronic, with no zero-point energy unless they say so. Against 9 binding energies of H, O and small molecules on Ru, Rh and Ir, derived from measurements, the mean absolute error was 0.33 eV (29% of the mean size) in rev-vdW-DF2, 0.49 (43%) in r²SCAN+rVV10, 0.33 (29%) in optB88-vdW and 0.29 (25%) in RPBE. In rev-vdW-DF2, all of them were too strong. RPBE's error is mostly that of NH₃ and two alkanes, which it binds too weakly or not at all. In rev-vdW-DF2, 7 differences between them of over 0.2 eV (0.61 on average) were 25% off, and 100% had the right sign. So rev-vdW-DF2 missed our pass mark (0.2 eV and 25%, with differences under 50% off and 85% right in sign). Trends between faces are barely tested. No measured case had a halogen, a precursor or a large ligand, or was on Mo or a compound."], "members": [{"member": "Ru(0001)", "rev-vdW-DF2": 4.54, "r²SCAN+rVV10": 4.99, "optB88-vdW": 4.62, "RPBE": 7.8}, {"member": "Ru(10-11)", "rev-vdW-DF2": 4.31, "r²SCAN+rVV10": 4.75, "optB88-vdW": 4.39, "RPBE": 7.55}], "agreement": {"margin": 0.05, "all methods but RPBE": {"on_each_member's_sign": {"agree": 2, "disagree": 0}, "on_each_pair's_order": {"agree": 1, "disagree": 0}}, "all methods": {"on_each_member's_sign": {"agree": 2, "disagree": 0}, "on_each_pair's_order": {"agree": 1, "disagree": 0}}, "r²SCAN+rVV10 against rev-vdW-DF2": {"on_each_member's_sign": {"agree": 2, "disagree": 0}, "on_each_pair's_order": {"agree": 1, "disagree": 0}, "mean_difference": 0.445, "mean_absolute_difference_as_percent_of_the_mean_size": 10.1, "mean_absolute_difference_in_changes_between_members_as_percent_of_their_mean_size": 4.3}, "optB88-vdW against rev-vdW-DF2": {"on_each_member's_sign": {"agree": 2, "disagree": 0}, "on_each_pair's_order": {"agree": 1, "disagree": 0}, "mean_difference": 0.08, "mean_absolute_difference_as_percent_of_the_mean_size": 1.8, "mean_absolute_difference_in_changes_between_members_as_percent_of_their_mean_size": 0.0}, "RPBE against rev-vdW-DF2": {"on_each_member's_sign": {"agree": 2, "disagree": 0}, "on_each_pair's_order": {"agree": 1, "disagree": 0}, "mean_difference": 3.25, "mean_absolute_difference_as_percent_of_the_mean_size": 73.4, "mean_absolute_difference_in_changes_between_members_as_percent_of_their_mean_size": 8.7}}}]}